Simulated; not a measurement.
{"material": "amorphous Si₀.₆B₀.₄O₁.₈ on GaN", "family": "amorphous insulators on GaN and silicon carbide", "design": {"channel": "GaN", "host": "Si", "guest": "B", "share": 0.4, "nitrogen": 0}, "what": "one cell of amorphous Si₀.₆B₀.₄O₁.₈", "formula": "B18O81Si27", "method": "Quenched from the melt with the learned potential PET-MAD, which also gave the vibrations, and relaxed with its cell in r²SCAN (our DFT code). The gap with vibrations is from one snapshot, so its difference from the gap at rest is noisy. A gap is at Γ. It passes over one filled level for every 20 anions, and up to as many empty ones that are spread over fewer than ten atoms. The optical permittivity is from r²SCAN in VASP.", "check_against_measurements": {"summary": "Barriers for holes were compared with 18 photoemission values from three groups, mostly of simple oxides on GaN. A change of insulator within one group's values was 0.63 eV off, against 1.03 eV for predicting no change, but among the metal oxides alone it was hardly better than predicting no change. Barriers for electrons failed the same check (1.6 eV off, no better than no change), and oxynitrides, the interface's own dipole and the other properties are unchecked.", "properties": {"barrier for holes": {"bar": "missed, with an error in a change of 0.63 eV, where 0.5 was allowed and predicting no change gives 1.03", "least_change_taken_as_resolved": "0.65 eV"}}, "failed": {"barrier for electrons": "an error in a change of 1.63 eV, against a bar of 0.50 and 1.60 for predicting no change"}}, "known_limit": "Against 12 measured cases on GaN and SiC, ten of this method's conduction edges were within about 0.8 eV, as often high as low. MgO's was about 3 eV too low, and that of an oxide of Al and Ti 1.5 eV too high. So a change in the barrier for electrons between insulators was no better than predicting none.", "caveats": ["By our own rule, a cell is partly crystallised if its cations' strongest Bragg peak is over half a perfect crystal's. Glassy ones have 0.15 to 0.4 of it, and some lie between.", "The hybrid's gaps of these glasses can miss those of real films by about 2 eV either way. Silica's is 9.9 eV against a measured 8.9 (Afanas'ev and Stesmans, 2000), and MgO's barriers on GaN are 2.3 eV for holes and 0.1 for electrons, against a measured 1.2 and 2.8 (Supardan and colleagues, 2019)."], "quench_ps": 13.8, "partly_crystallised": false, "density_g_cm3": 1.927, "optical_permittivity_zz": 2.02, "gap_ev": {"r2scan": 6.423, "hse06": 7.523, "dielectric_dependent_pbe0": 10.817, "dielectric_dependent_pbe0_with_vibrations": 10.514}, "cations": {"B": {"anions_around": 2.944, "median_bond_angstrom": 1.364}, "Si": {"anions_around": 4.0, "median_bond_angstrom": 1.618}}, "largest_force_left_ev_angstrom": 0.023, "structure_from_learned_potential": {"lattice_angstrom": [[12.488, 0.0, 0.0], [0.0, 12.488, 0.0], [0.0, 0.0, 12.488]], "sites_fractional": [["O", 0.4057, 0.9224, 0.9387], ["O", 0.2914, 0.6022, 0.303], ["O", 0.846, 0.4133, 0.1413], ["O", 0.8456, 0.6973, 0.1492], ["Si", 0.6339, 0.8524, 0.0512], ["O", 0.0742, 0.2717, 0.9827], ["O", 0.5132, 0.2513, 0.5609], ["B", 0.5285, 0.342, 0.6233], ["B", 0.9157, 0.992, 0.2941], ["O", 0.1888, 0.824, 0.5796], ["O", 0.5278, 0.8318, 0.3412], ["O", 0.0835, 0.9705, 0.7012], ["Si", 0.7637, 0.4251, 0.2422], ["B", 0.6511, 0.9586, 0.6876], ["O", 0.2333, 0.8151, 0.2473], ["B", 0.118, 0.6894, 0.7673], ["O", 0.9347, 0.2481, 0.4559], ["O", 0.0775, 0.277, 0.613], ["O", 0.27, 0.0488, 0.0451], ["B", 0.074, 0.4489, 0.3708], ["O", 0.435, 0.8831, 0.5257], ["O", 0.213, 0.9538, 0.8632], ["O", 0.2241, 0.4099, 0.6883], ["Si", 0.7019, 0.8422, 0.5801], ["O", 0.3212, 0.2286, 0.6315], ["O", 0.5103, 0.3834, 0.3326], ["B", 0.8398, 0.3698, 0.0419], ["O", 0.8779, 0.6173, 0.5504], ["O", 0.2914, 0.9331, 0.3851], ["O", 0.6817, 0.8537, 0.7119], ["O", 0.0086, 0.8824, 0.8794], ["B", 0.9943, 0.7767, 0.9071], ["Si", 0.0228, 0.1522, 0.9851], ["O", 0.8511, 0.9407, 0.2414], ["O", 0.7171, 0.1228, 0.9535], ["O", 0.6043, 0.0288, 0.7563], ["B", 0.7918, 0.1935, 0.9886], ["Si", 0.3868, 0.3842, 0.3737], ["O", 0.3509, 0.2752, 0.4304], ["O", 0.3092, 0.3933, 0.272], ["O", 0.0505, 0.378, 0.8043], ["O", 0.2673, 0.5906, 0.9278], ["Si", 0.0886, 0.9722, 0.8309], ["O", 0.0524, 0.0881, 0.876], ["Si", 0.3116, 0.0088, 0.9279], ["O", 0.1177, 0.4871, 0.2789], ["O", 0.8953, 0.1603, 0.9957], ["O", 0.3585, 0.111, 0.8675], ["Si", 0.2153, 0.7842, 0.1203], ["O", 0.6337, 0.3589, 0.6449], ["Si", 0.4178, 0.7979, 0.9709], ["O", 0.54, 0.7757, 0.0036], ["Si", 0.4292, 0.2183, 0.8742], ["O", 0.5751, 0.1288, 0.0817], ["Si", 0.1671, 0.0079, 0.1124], ["Si", 0.0601, 0.2594, 0.485], ["O", 0.2149, 0.6336, 0.499], ["O", 0.8219, 0.815, 0.5401], ["O", 0.386, 0.7248, 0.8688], ["O", 0.6122, 0.767, 0.5229], ["O", 0.6917, 0.1823, 0.6937], ["O", 0.0935, 0.4883, 0.9828], ["O", 0.4597, 0.2535, 0.9948], ["Si", 0.3503, 0.9748, 0.493], ["Si", 0.8967, 0.7254, 0.4812], ["O", 0.6452, 0.3959, 0.2003], ["O", 0.8424, 0.4168, 0.5375], ["Si", 0.0337, 0.3857, 0.9328], ["Si", 0.8236, 0.3143, 0.4612], ["O", 0.3342, 0.776, 0.0689], ["O", 0.0666, 0.9685, 0.4925], ["O", 0.7626, 0.2936, 0.0202], ["Si", 0.1868, 0.5664, 0.025], ["O", 0.7362, 0.2451, 0.5243], ["O", 0.2606, 0.0072, 0.5822], ["B", 0.6378, 0.0734, 0.0106], ["Si", 0.2417, 0.4977, 0.2413], ["B", 0.2936, 0.6687, 0.857], ["O", 0.0671, 0.0858, 0.0885], ["O", 0.7487, 0.801, 0.0223], ["O", 0.4204, 0.6876, 0.455], ["O", 0.5366, 0.2018, 0.8026], ["O", 0.5024, 0.2747, 0.1769], ["O", 0.0757, 0.6776, 0.6679], ["O", 0.1115, 0.1464, 0.4489], ["B", 0.2408, 0.9163, 0.2907], ["Si", 0.4993, 0.7902, 0.4611], ["O", 0.67, 0.9719, 0.5774], ["B", 0.5158, 0.2204, 0.0827], ["Si", 0.3331, 0.3401, 0.7001], ["O", 0.4428, 0.4006, 0.6596], ["O", 0.1501, 0.677, 0.0865], ["O", 0.366, 0.4851, 0.4547], ["Si", 0.7883, 0.6737, 0.2631], ["O", 0.6687, 0.7214, 0.2772], ["O", 0.1128, 0.3566, 0.4168], ["O", 0.6088, 0.8706, 0.177], ["O", 0.2273, 0.6922, 0.7738], ["O", 0.9916, 0.5042, 0.4162], ["O", 0.1446, 0.8846, 0.0751], ["O", 0.2537, 0.5034, 0.1145], ["O", 0.9836, 0.0527, 0.345], ["B", 0.8403, 0.7509, 0.0536], ["B", 0.5529, 0.3502, 0.2365], ["B", 0.0552, 0.0551, 0.4295], ["O", 0.0282, 0.4775, 0.6219], ["Si", 0.1283, 0.7137, 0.5538], ["O", 0.7755, 0.5465, 0.2817], ["O", 0.9266, 0.7449, 0.9858], ["O", 0.0538, 0.6984, 0.856], ["O", 0.7918, 0.3446, 0.3399], ["O", 0.0257, 0.7429, 0.4798], ["O", 0.196, 0.0038, 0.2395], ["O", 0.6256, 0.9676, 0.9957], ["B", 0.6106, 0.1383, 0.7524], ["B", 0.6034, 0.8081, 0.2654], ["O", 0.9081, 0.3978, 0.9614], ["O", 0.4143, 0.0861, 0.4836], ["B", 0.6871, 0.2629, 0.6201], ["Si", 0.9361, 0.5042, 0.5348], ["Si", 0.0955, 0.3854, 0.6836], ["Si", 0.148, 0.9453, 0.5928], ["Si", 0.3965, 0.2051, 0.5273], ["Si", 0.3236, 0.6062, 0.4299], ["O", 0.355, 0.3124, 0.8248], ["O", 0.8626, 0.7191, 0.3579]]}, "structure_after_r2scan": {"lattice_angstrom": [[12.466, 0.144, 0.223], [0.144, 12.731, -0.707], [0.223, -0.707, 12.254]], "sites_fractional": [["O", 0.4112, 0.8891, 0.877], ["O", 0.2994, 0.604, 0.3088], ["O", 0.8539, 0.3726, 0.1549], ["O", 0.8487, 0.698, 0.1448], ["Si", 0.6239, 0.84, 0.0502], ["O", 0.071, 0.2842, 0.9996], ["O", 0.5028, 0.2678, 0.5496], ["B", 0.5145, 0.3488, 0.6332], ["B", 0.9144, 0.9716, 0.3015], ["O", 0.1844, 0.8381, 0.5654], ["O", 0.5115, 0.8129, 0.3478], ["O", 0.072, 0.9822, 0.7016], ["Si", 0.7592, 0.4196, 0.2417], ["B", 0.6589, 0.9722, 0.7012], ["O", 0.2448, 0.8233, 0.2316], ["B", 0.1212, 0.6976, 0.7699], ["O", 0.9298, 0.2661, 0.4348], ["O", 0.064, 0.302, 0.5981], ["O", 0.3072, 0.0267, 0.0239], ["B", 0.0824, 0.4479, 0.3787], ["O", 0.4287, 0.8973, 0.5358], ["O", 0.2142, 0.9435, 0.8436], ["O", 0.2116, 0.417, 0.7055], ["Si", 0.6946, 0.8458, 0.5839], ["O", 0.305, 0.2432, 0.6096], ["O", 0.5094, 0.3841, 0.3257], ["B", 0.8448, 0.3407, 0.0457], ["O", 0.8792, 0.6284, 0.568], ["O", 0.2966, 0.9322, 0.3855], ["O", 0.6854, 0.8692, 0.7206], ["O", 0.008, 0.8958, 0.8811], ["B", 0.9987, 0.7972, 0.9159], ["Si", 0.0476, 0.1611, 0.012], ["O", 0.8438, 0.9127, 0.2689], ["O", 0.7594, 0.0694, 0.0237], ["O", 0.626, 0.0532, 0.7766], ["B", 0.8218, 0.1558, 0.0295], ["Si", 0.383, 0.3846, 0.3626], ["O", 0.3536, 0.2739, 0.4058], ["O", 0.3116, 0.3984, 0.2581], ["O", 0.0409, 0.3648, 0.8113], ["O", 0.2604, 0.5717, 0.9162], ["Si", 0.0892, 0.9768, 0.8311], ["O", 0.0679, 0.0943, 0.8928], ["Si", 0.326, 0.9865, 0.894], ["O", 0.1222, 0.4958, 0.2931], ["O", 0.9269, 0.1425, 0.0553], ["O", 0.3681, 0.0861, 0.8365], ["Si", 0.22, 0.7951, 0.1022], ["O", 0.6183, 0.3656, 0.6588], ["Si", 0.4228, 0.7803, 0.9333], ["O", 0.5432, 0.7688, 0.9736], ["Si", 0.4109, 0.205, 0.8606], ["O", 0.5824, 0.1424, 0.026], ["Si", 0.2056, 0.016, 0.1071], ["Si", 0.0544, 0.2683, 0.4677], ["O", 0.2081, 0.6364, 0.5067], ["O", 0.8119, 0.8123, 0.5319], ["O", 0.3937, 0.6798, 0.848], ["O", 0.6009, 0.7721, 0.5323], ["O", 0.6861, 0.1928, 0.6829], ["O", 0.0796, 0.4955, 0.9891], ["O", 0.4292, 0.2408, 0.9888], ["Si", 0.3491, 0.9856, 0.4953], ["Si", 0.8934, 0.7164, 0.4824], ["O", 0.6515, 0.367, 0.1935], ["O", 0.8481, 0.428, 0.5648], ["Si", 0.0254, 0.3859, 0.9431], ["Si", 0.8212, 0.3363, 0.4683], ["O", 0.334, 0.784, 0.0345], ["O", 0.0635, 0.9818, 0.4899], ["O", 0.7855, 0.2538, 0.0116], ["Si", 0.1806, 0.5684, 0.0218], ["O", 0.7355, 0.2646, 0.5231], ["O", 0.2524, 0.0225, 0.585], ["B", 0.6505, 0.058, 0.0249], ["Si", 0.2431, 0.5034, 0.2409], ["B", 0.2934, 0.6386, 0.8434], ["O", 0.1238, 0.1143, 0.1004], ["O", 0.744, 0.7932, 0.0275], ["O", 0.413, 0.6897, 0.4772], ["O", 0.5215, 0.2129, 0.7876], ["O", 0.4971, 0.2653, 0.1647], ["O", 0.073, 0.7135, 0.6754], ["O", 0.1034, 0.1502, 0.4372], ["B", 0.2636, 0.9225, 0.2817], ["Si", 0.4882, 0.7913, 0.4735], ["O", 0.6658, 0.9739, 0.5871], ["B", 0.5048, 0.2152, 0.0601], ["Si", 0.3156, 0.3396, 0.707], ["O", 0.4267, 0.4011, 0.6855], ["O", 0.1524, 0.6891, 0.0772], ["O", 0.3584, 0.4861, 0.4556], ["Si", 0.7879, 0.6671, 0.255], ["O", 0.6786, 0.7339, 0.2888], ["O", 0.1181, 0.3489, 0.3966], ["O", 0.5807, 0.8393, 0.1756], ["O", 0.2268, 0.6668, 0.7649], ["O", 0.0049, 0.4999, 0.4466], ["O", 0.1537, 0.9, 0.0716], ["O", 0.2441, 0.5131, 0.1128], ["O", 0.9887, 0.0382, 0.3319], ["B", 0.8411, 0.7578, 0.0589], ["B", 0.5531, 0.3379, 0.2277], ["B", 0.0531, 0.0569, 0.4221], ["O", 0.0202, 0.5008, 0.6629], ["Si", 0.1226, 0.7287, 0.5544], ["O", 0.7535, 0.5449, 0.2398], ["O", 0.9313, 0.7776, 0.9993], ["O", 0.0648, 0.7153, 0.8681], ["O", 0.7797, 0.3852, 0.3617], ["O", 0.0198, 0.7437, 0.4802], ["O", 0.2452, 0.0123, 0.2313], ["O", 0.6097, 0.9605, 0.0242], ["B", 0.6108, 0.1545, 0.7497], ["B", 0.5925, 0.7948, 0.2695], ["O", 0.8975, 0.3929, 0.9701], ["O", 0.4114, 0.0917, 0.4754], ["B", 0.6799, 0.2756, 0.6213], ["Si", 0.9391, 0.5153, 0.5642], ["Si", 0.084, 0.3963, 0.6948], ["Si", 0.1421, 0.959, 0.5886], ["Si", 0.3914, 0.2161, 0.5082], ["Si", 0.3216, 0.6074, 0.4393], ["O", 0.3241, 0.2885, 0.8216], ["O", 0.8656, 0.6795, 0.3577]]}, "run_times": ["r²SCAN and HSE06 on the channel's crystal in our DFT code (4 atoms): 11 s on 16 vCPUs (Intel Xeon).", "melt, quench and vibrations of the glass with PET-MAD, 6 runs (126 atoms): 2,717 to 3,313 s each on 4 vCPUs (AMD EPYC).", "r²SCAN relaxation of the glass in our DFT code, 6 runs (126 atoms): 132 to 753 s each on 16 vCPUs (AMD EPYC, Intel Xeon).", "levels of the glass in our DFT code, once with HSE06 and twice with dielectric-dependent PBE0, 6 runs (126 atoms): 256 to 640 s each on 16 vCPUs (AMD EPYC, Intel Xeon).", "melt and quench of the insulator on the channel with PET-MAD, 10 runs (303 atoms): 799 to 2,002 s each on 16 vCPUs (AMD EPYC, Intel Xeon).", "r²SCAN relaxation of the stack in our DFT code, 10 runs (393 atoms): 283 to 807 s each on 16 vCPUs (AMD EPYC)."]}